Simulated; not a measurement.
{"formula": "ZnP2", "space_group": "P4_32_12", "property": "lattice thermal conductivity", "of": {"temperature_K": 600}, "method": {"name": "the phonons' Boltzmann equation with three-phonon, four-phonon and isotope scattering, and wave-like tunnelling between branches, on forces from r²SCAN", "program": "The DFT code, phono3py 4.13 and FourPhonon 1.3, with our own scripts for the force constants", "known_error": "In our test of r²SCAN near 300 K on 44 crystals that are bonded in three dimensions, it lay typically 13% above single crystals' measured values and 50% above polycrystals', and one in ten was off by a factor of 2."}, "notes": ["The conductivity is a mean over directions, for the perfect lattice as it is at 0 K, whether or not that survives to this temperature.", "The force constants were fitted to the forces in 58 randomly displaced supercells, with Born charges found by perturbation theory with r²SCAN.", "The strongest bonds set the cubic forces' share, which says little of a loosely held atom.", "The carriers' medians are weighted by the heat that each mode carries, and that of the free path needn't be the product of the other two. These medians follow whichever modes still carry the heat, so more scattering can raise them.", "Branches are counted from the lowest at each wavevector.", "The phonons' mesh has 243 wavevectors, and a listed mode's share of the heat is that of all its equivalent wavevectors together. The modes nearest Γ also stand for the longer waves that the mesh misses, so their shares, and those of the lowest frequencies, depend on the mesh.", "Tunnelling between branches is in the conductivity, and is left out of the shares of the heat and of the medians. Tunnelling isn't calculated again for any figure in grains, with one isotope or without four-phonon scattering.", "The grains' walls are taken to scatter every phonon.", "Wavevectors q are in the reciprocal axes of the conventional cell.", "The remaining notes are on the crystal's structure and ground state.", "The gap in r²SCAN is typically 20 to 30% too narrow, by our tests."], "structure": {"cell": {"a": 5.059, "c": 18.432}, "sites": [["Zn", "8b", 0.1374, 0.3457, 0.1991], ["P", "8b", 0.0087, 0.0178, 0.374], ["P", "8b", 0.1808, 0.6967, 0.441]], "relaxed_in": "r²SCAN", "starting_structure": "a measured one from the Crystallography Open Database"}, "values": {"conductivity_W_per_m_K": 8.9, "conductivity_by_axis_W_per_m_K": {"a": 9.3, "b": 9.3, "c": 8.2}, "isotopically_pure_conductivity_W_per_m_K": 9.1, "conductivity_in_100_nm_grains_W_per_m_K": 3.6, "lattice_thermal_diffusivity_mm2_per_s": 4.4, "isochoric_heat_capacity_MJ_per_m3_K": 2.02, "heat_carriers": {"median_free_path_nm": 170, "median_speed_km_per_s": 3.2, "median_lifetime_ps": 52, "percent_of_heat_capacity_that_carries_half_the_heat": 0.36}, "frequency_below_which_heat_is_carried_cm-1": {"50%": 43, "90%": 85}, "percent_of_heat_by_frequency_cm-1": {"0 to 40": 41, "40 to 60": 32, "60 to 80": 14, "80 to 100": 8, "100 to 120": 1, "over 120": 4}, "percent_of_heat_by_branch": {"1": 32, "2": 24, "3": 16, "4": 6, "5": 9, "6": 2, "7 to 72": 10}, "modes_that_carry_the_most_heat": [{"branch": 1, "at": "q = (1/9, 0, 0)", "equivalent_wavevectors": 4, "frequency_cm-1": 26, "speed_km_per_s": 3.5, "lifetime_ps": 180, "percent_of_heat": 7.3}, {"branch": 3, "at": "q = (1/9, 0, 0)", "equivalent_wavevectors": 4, "frequency_cm-1": 43, "speed_km_per_s": 5.7, "lifetime_ps": 66, "percent_of_heat": 7.2}, {"branch": 1, "at": "q = (1/9, 0, 1/3)", "equivalent_wavevectors": 8, "frequency_cm-1": 31, "speed_km_per_s": 3.1, "lifetime_ps": 97, "percent_of_heat": 5.1}, {"branch": 5, "at": "q = (1/9, 0, 1/3)", "equivalent_wavevectors": 8, "frequency_cm-1": 58, "speed_km_per_s": 5.5, "lifetime_ps": 30, "percent_of_heat": 5.0}, {"branch": 2, "at": "q = (1/9, 0, 1/3)", "equivalent_wavevectors": 8, "frequency_cm-1": 38, "speed_km_per_s": 3.8, "lifetime_ps": 56, "percent_of_heat": 4.4}, {"branch": 2, "at": "q = (1/9, 0, 0)", "equivalent_wavevectors": 4, "frequency_cm-1": 31, "speed_km_per_s": 4.1, "lifetime_ps": 78, "percent_of_heat": 4.4}, {"branch": 1, "at": "q = (0, 0, 1/3)", "equivalent_wavevectors": 2, "frequency_cm-1": 20, "speed_km_per_s": 3.7, "lifetime_ps": 230, "percent_of_heat": 4.3}, {"branch": 2, "at": "q = (0, 0, 1/3)", "equivalent_wavevectors": 2, "frequency_cm-1": 23, "speed_km_per_s": 3.5, "lifetime_ps": 240, "percent_of_heat": 3.9}], "heat_capacity_weighted_anharmonic_linewidth_percent_of_frequency": 1.8, "cubic_forces_at_classical_thermal_displacements_percent_of_harmonic": 23, "four_phonon_percent_of_heat_carrying_phonons_scattering": 11, "tunnelling_percent_of_conductivity": 3}, "ground_state": {"method": "r²SCAN", "program": "dft", "energy_above_hull_meV_per_atom": 0, "magnetic_order": "none"}, "notes_on_the_results": {"notes": ["The conductivity would be 12% higher without four-phonon scattering, and unchanged in the relaxation-time approximation.", "Our own correction for the longest sound waves, which phono3py's mesh samples poorly, gives 21% of the conductivity.", "A separate calculation of its harmonic spectrum, by frozen waves, found no imaginary mode at its own wavevectors."]}, "run_times": {"this_property": ["Drawing of randomly displaced supercells: 2 s on 4 vCPUs (AMD EPYC).", "r²SCAN single point, 62 runs: from 8 s (72 atoms, 6 k-points) to 32 s (120 atoms, 2×2×2 k-mesh) on 16 vCPUs, summing to 16 min.", "r²SCAN DFPT permittivity and Born charges with their ground state (24 atoms, 32 k-points, further k-points of its own for the field's response): 58 s on 16 vCPUs (AMD EPYC).", "phono3py and FourPhonon, phonon Boltzmann transport with three-phonon scattering and randomly sampled four-phonon processes, after a fit of force constants to given forces (24 atoms, 243 three-phonon q-points): 4.4 min on 16 vCPUs (AMD EPYC).", "Together these used 5.7 vCPU-hours."]}}